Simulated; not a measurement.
{"formula": "Hf5Ga", "space_group": "Cmmm", "property": "Bader charges", "method": {"name": "r²SCAN, with Bader's analysis of the density", "program": "our DFT code", "known_error": "In our tests on over 100 crystals, our DFT code's and VASP's mean charges of an element differed by 0.01 e in the median, and by about 0.3 e at most, in perchlorates, where our DFT code's match a calculation with all the electrons."}, "notes": ["Sites are numbered by element in the order of the structure's list, and are given only where an element's atoms differ by 0.05 e or more.", "A Bader charge is not an oxidation state: in a salt it's usually smaller, and in an alloy it also counts how the atoms share the space.", "Our own script averages the atoms' charges, and gives any maximum of the density on a bond between two like atoms of a non-metal or metalloid to those atoms.", "Electrons between the atoms, as in an electride, count as an atom's unless the density has a maximum there.", "The values leave out spin–orbit coupling."], "structure": {"cell": {"a": 4.349, "b": 13.277, "c": 4.311}, "sites": [["Hf", "2a", 0, 0, 0], ["Hf", "4i", 0, 0.3367, 0], ["Hf", "4j", 0, 0.1645, 0.5], ["Ga", "2c", 0.5, 0, 0.5]], "relaxed_in": "r²SCAN", "starting_structure": "a calculated one from the Alexandria database"}, "values": {"mean_charges_e": {"Hf": 0.28, "Ga": -1.38}, "charges_of_unlike_sites_e": {"Hf1": 0.22, "Hf2": 0.36, "Hf3": 0.22}, "mean_basin_volumes_Å3": {"Hf": 20.2, "Ga": 23.4}}, "ground_state": {"method": "r²SCAN", "program": "our DFT code", "energy_above_hull_meV_per_atom": 96, "magnetic_order": "none"}, "run_times": {"this_property": ["Our DFT code, r²SCAN single point with Bader charges (6 atoms, 756 k-points): 66 s on 4 vCPUs (Intel Xeon)."]}}